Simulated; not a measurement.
{"formula": "Sr(OH)2·H2O", "space_group": "Pmc2_1", "property": "phonon spectrum", "method": {"name": "harmonic phonons by finite displacements in r²SCAN+rVV10", "program": "The DFT code for the forces and phonopy 4.13 for the interpolation, with our own scripts for the force constants and sums", "known_error": "In our tests of r²SCAN on insulators without moments, the highest optical frequency at Γ, without any longitudinal shift, was typically 1.3% from the measured one (91 crystals) and the entropy at 298 K 1.2% (62), with nine in ten within about 6 and 4%, but one soft polar mode was 30% too low."}, "notes": ["The force constants are from frozen waves at 9 distinct wavevectors, on a superlattice that is at least 14 Å across.", "The LO–TO splitting is from Born charges and ε∞ found by perturbation theory with r²SCAN.", "The optical frequencies at Γ are without the shift of the longitudinal modes.", "The sums over the modes are given whether or not the crystal survives to each temperature, and leave out anharmonicity and thermal expansion.", "An instability between the calculated wavevectors could be missed, as could a weak one to a uniform strain.", "The Debye temperature is that of a Debye spectrum with the same mean frequency, and can lie far from the usual one, which rests on the sound waves.", "The dispersion's lines are in the reciprocal axes of the conventional cell, and run from Γ up to the wave that doubles the primitive cell. A point with * is interpolated, which is least sure for the lowest branches, and can make a real mode imaginary. At ζ = 0 the longitudinal modes have their shift for that direction.", "Wavevectors q are in the reciprocal axes of the conventional cell.", "The remaining notes are on the crystal's structure and ground state.", "The gap in r²SCAN+rVV10 is typically 20 to 30% too narrow, by our tests."], "caution": "The crystal's structure or ground state is in some doubt; see the notes after the results.", "structure": {"cell": {"a": 3.646, "b": 6.117, "c": 6.578}, "sites": [["Sr", "2a", 0, 0.1317, 0], ["O", "2a", 0, 0.2837, 0.3767], ["O", "2b", 0.5, 0.0632, 0.7162], ["O", "2b", 0.5, 0.4426, 0.011], ["H", "2b", 0.5, 0.2029, 0.648], ["H", "2b", 0.5, 0.4696, 0.1556], ["H", "4c", 0.2091, 0.3766, 0.4245]], "relaxed_in": "r²SCAN+rVV10", "starting_structure": "a calculated one from the Materials Project"}, "values": {"has_imaginary_modes": false, "highest_frequency_cm-1": 3779, "optical_frequencies_at_gamma_cm-1": [99, 108, 135, 164, 168, 173, 177, 204, 213, 218, 224, 235, 238, 263, 270, 277, 287, 295, 327, 388, 418, 430, 505, 555, 573, 592, 609, 727, 728, 741, 759, 939, 1027, 1117, 1129, 1751, 1756, 2876, 2876, 3093, 3119, 3758, 3761, 3768, 3776], "highest_longitudinal_frequency_at_gamma_cm-1": 3778, "frequencies_at_zone_boundary_cm-1": {"q = (0, 1/2, 0)": [40, 67, 89, 93, 114, 138, 150, 152, 162, 183, 193, 199, 238, 242, 251, 254, 266, 277, 280, 284, 299, 352, 397, 412, 430, 501, 527, 577, 592, 634, 732, 734, 750, 768, 940, 1027, 1130, 1132, 1751, 1770, 2875, 2876, 3098, 3173, 3758, 3762, 3768, 3779], "q = (0, 0, 1/2)": [56, 56, 69, 69, 120, 120, 157, 157, 168, 168, 216, 216, 232, 232, 237, 237, 277, 277, 279, 279, 327, 327, 404, 404, 461, 461, 585, 585, 610, 610, 736, 736, 742, 742, 985, 985, 1129, 1129, 1757, 1757, 2876, 2876, 3115, 3115, 3760, 3760, 3773, 3773], "q = (0, 1/2, 1/2)": [59, 59, 84, 84, 126, 126, 153, 153, 164, 164, 217, 217, 230, 230, 240, 240, 279, 279, 280, 280, 318, 318, 407, 407, 462, 462, 583, 583, 591, 591, 736, 736, 761, 761, 985, 985, 1127, 1127, 1761, 1761, 2876, 2876, 3127, 3127, 3760, 3760, 3774, 3774], "q = (1/2, 0, 0)": [85, 92, 101, 116, 147, 151, 158, 173, 177, 191, 197, 222, 223, 228, 238, 247, 268, 284, 291, 305, 325, 356, 362, 368, 501, 519, 554, 557, 647, 684, 688, 728, 845, 879, 1000, 1055, 1070, 1145, 1668, 1669, 3012, 3019, 3029, 3060, 3758, 3761, 3767, 3774], "q = (1/2, 1/2, 0)": [90, 99, 122, 126, 142, 144, 156, 172, 183, 186, 188, 205, 210, 221, 239, 272, 274, 278, 282, 310, 319, 351, 358, 371, 477, 518, 551, 563, 638, 686, 693, 748, 851, 874, 1004, 1056, 1072, 1146, 1669, 1669, 3016, 3019, 3022, 3055, 3758, 3761, 3767, 3774], "q = (1/2, 0, 1/2)": [100, 100, 122, 122, 125, 125, 175, 175, 192, 192, 205, 205, 207, 207, 245, 245, 279, 279, 300, 300, 341, 341, 365, 365, 533, 533, 534, 534, 665, 665, 701, 701, 862, 862, 1040, 1040, 1103, 1103, 1669, 1669, 3020, 3020, 3037, 3037, 3759, 3759, 3770, 3770], "q = (1/2, 1/2, 1/2)": [103, 103, 122, 122, 138, 138, 152, 152, 182, 182, 200, 200, 217, 217, 258, 258, 281, 281, 292, 292, 335, 335, 364, 364, 524, 524, 532, 532, 664, 664, 708, 708, 865, 865, 1044, 1044, 1104, 1104, 1669, 1669, 3019, 3019, 3035, 3035, 3759, 3759, 3770, 3770]}, "dispersion_cm-1": {"(ζ, 0, 0)": {"ζ = 0": [0, 0, 0, 99, 108, 135, 168, 173, 177, 181, 204, 213, 218, 224, 238, 251, 263, 270, 277, 295, 327, 356, 388, 418, 430, 514, 555, 573, 609, 650, 727, 740, 741, 759, 942, 1027, 1117, 1129, 1751, 1756, 2875, 2983, 3093, 3119, 3758, 3761, 3768, 3776], "ζ = 1/4*": [62, 69, 108, 109, 128, 137, 158, 175, 180, 185, 192, 205, 211, 219, 245, 254, 274, 275, 285, 309, 334, 352, 369, 379, 482, 521, 541, 571, 623, 669, 704, 728, 794, 828, 988, 1014, 1113, 1132, 1711, 1713, 2926, 3001, 3082, 3089, 3758, 3760, 3767, 3774], "ζ = 1/2": [85, 92, 101, 116, 147, 151, 158, 173, 177, 191, 197, 222, 223, 228, 238, 247, 268, 284, 291, 305, 325, 356, 362, 368, 501, 519, 554, 557, 647, 684, 688, 728, 845, 879, 1000, 1055, 1070, 1145, 1668, 1669, 3012, 3019, 3029, 3060, 3758, 3761, 3767, 3774]}, "(0, ζ, 0)": {"ζ = 0": [0, 0, 0, 99, 108, 139, 164, 168, 173, 178, 204, 213, 219, 235, 238, 263, 270, 277, 287, 288, 311, 345, 388, 420, 430, 505, 555, 573, 592, 628, 728, 736, 741, 759, 939, 1027, 1129, 1132, 1751, 1770, 2875, 2876, 3093, 3176, 3758, 3763, 3768, 3778], "ζ = 1/4*": [28, 39, 61, 98, 112, 136, 157, 163, 167, 181, 196, 205, 232, 236, 240, 263, 273, 275, 283, 286, 304, 349, 392, 416, 430, 503, 540, 575, 592, 632, 729, 738, 742, 765, 939, 1027, 1130, 1131, 1751, 1770, 2874, 2877, 3096, 3175, 3758, 3762, 3768, 3779], "ζ = 1/2": [40, 67, 89, 93, 114, 138, 150, 152, 162, 183, 193, 199, 238, 242, 251, 254, 266, 277, 280, 284, 299, 352, 397, 412, 430, 501, 527, 577, 592, 634, 732, 734, 750, 768, 940, 1027, 1130, 1132, 1751, 1770, 2875, 2876, 3098, 3173, 3758, 3762, 3768, 3779]}, "(0, 0, ζ)": {"ζ = 0": [0, 0, 0, 99, 111, 135, 164, 173, 177, 187, 207, 218, 218, 224, 235, 238, 270, 273, 287, 295, 314, 327, 389, 418, 430, 505, 573, 592, 608, 609, 727, 728, 741, 759, 939, 1027, 1117, 1145, 1756, 1756, 2875, 2876, 3113, 3119, 3760, 3761, 3770, 3776], "ζ = 1/4*": [28, 36, 53, 91, 103, 133, 165, 169, 171, 172, 209, 218, 225, 231, 235, 238, 270, 272, 284, 290, 320, 329, 394, 414, 438, 490, 576, 592, 608, 610, 730, 731, 740, 754, 953, 1016, 1120, 1140, 1757, 1757, 2876, 2876, 3113, 3118, 3760, 3761, 3771, 3775], "ζ = 1/2": [56, 56, 69, 69, 120, 120, 157, 157, 168, 168, 216, 216, 232, 232, 237, 237, 277, 277, 279, 279, 327, 327, 404, 404, 461, 461, 585, 585, 610, 610, 736, 736, 742, 742, 985, 985, 1129, 1129, 1757, 1757, 2876, 2876, 3115, 3115, 3760, 3760, 3773, 3773]}}, "density_of_states": {"bin_width_cm-1": 200, "percent_of_modes": [22, 27, 9, 10, 4, 7, 0, 0, 4, 0, 0, 0, 0, 0, 3, 5, 0, 0, 8]}, "mean_frequency_cm-1": 968, "mean_frequency_by_element_cm-1": {"Sr": 138, "O": 355, "H": 1635}, "debye_temperature_of_the_mean_frequency_K": 1857, "widest_gap_cm-1": 1104, "branch_groups": [{"branches": 24, "range_cm-1": [0, 420], "kinetic_energy_percent": {"O": 69, "Sr": 25}}, {"branches": 10, "range_cm-1": [430, 879], "kinetic_energy_percent": {"H": 93}}, {"branches": 4, "range_cm-1": [939, 1146], "kinetic_energy_percent": {"H": 97}}, {"branches": 2, "range_cm-1": [1668, 1770], "kinetic_energy_percent": {"H": 93}}, {"branches": 4, "range_cm-1": [2874, 3176], "kinetic_energy_percent": {"H": 94}}, {"branches": 4, "range_cm-1": [3758, 3779], "kinetic_energy_percent": {"H": 94}}], "zero_point_energy_meV_per_atom": 180.0, "vibrational_free_energy_meV_per_atom": {"50 K": 180, "100 K": 179, "200 K": 171, "298 K": 159, "600 K": 93, "1000 K": -38}, "vibrational_entropy_J_per_K_mol_atoms": {"50 K": 1.0, "100 K": 3.9, "200 K": 9.9, "298 K": 15.0, "600 K": 26.4, "1000 K": 36.2}, "isochoric_heat_capacity_J_per_K_mol_atoms": {"50 K": 2.3, "100 K": 6.3, "200 K": 11.3, "298 K": 14.1, "600 K": 18.1, "1000 K": 20.3}, "isochoric_specific_heat_at_298_K_J_per_g_K": 0.808, "mean_on_site_force_constant_N_per_m": {"Sr": 126, "O": 385, "H": 252}, "rms_displacement_along_one_axis_at_298_K_Å": {"Sr": 0.096, "O": 0.12, "H": 0.175}, "rms_displacement_along_one_axis_at_0_K_Å": {"Sr": 0.042, "O": 0.07, "H": 0.141}, "rms_displacement_by_axis_at_298_K_Å": {"Sr": {"a": 0.084, "b": 0.103, "c": 0.1}, "O": {"a": 0.112, "b": 0.117, "c": 0.131}, "H": {"a": 0.183, "b": 0.166, "c": 0.177}}}, "ground_state": {"method": "r²SCAN+rVV10", "program": "dft", "energy_above_hull_meV_per_atom": 0, "magnetic_order": "none"}, "notes_on_the_results": {"notes": ["The zone's boundary is listed only where a wave doubles the cell. The softest mode there has 69% of its kinetic energy on Sr and 29% on O, and moves the atoms mostly along c.", "The remaining notes are on the crystal's structure and ground state.", "Learned potentials relaxed some other structures of this formula and put them higher, and DFT didn't calculate them, so one may still be lower."]}, "run_times": {"this_property": ["r²SCAN+rVV10 single point, 31 runs (16 atoms, 64 k-points): 8 to 14 s each on 4 vCPUs (AMD EPYC), summing to 5.7 min.", "r²SCAN+rVV10 single point, 145 runs: from 5 s (32 atoms, 32 k-points) to 25 s (64 atoms, 16 k-points) on 16 vCPUs, summing to 26 min.", "r²SCAN DFPT permittivity and Born charges with their ground state (16 atoms, 60 k-points, further k-points of its own for the field's response): 9 s on 16 vCPUs (AMD EPYC).", "phonopy, phonon spectrum and thermal properties from given force constants (16 atoms): 4 s on 4 vCPUs (AMD EPYC).", "phonopy, phonon density of states from given force constants (16 atoms): 2 s on 4 vCPUs (AMD EPYC).", "phonopy, phonon dispersion from given force constants (16 atoms): 2 s on 4 vCPUs (AMD EPYC).", "Together these used 7.4 vCPU-hours."]}}